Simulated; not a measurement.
{"formula": "BiGaTeO6", "space_group": "P312", "property": "point defect", "of": {"defect": "Ga on Bi's site"}, "method": {"name": "HSE06 supercell at one k-point, with the atoms held where r²SCAN left them after a search in PBEsol, and corrected for its size", "program": "VASP 6.6.1, with our DFT code for the band gap and the permittivities, and pydefect 0.10.1 for the correction", "known_error": "This sort of defect wasn't checked systematically, but donors' levels deeper than 0.1 eV were 0.3 eV from measured ones on average, and anion vacancies' 0.5 eV."}, "notes": ["Charges from 0 to −2 were calculated, in a supercell of 72 atoms whose images lie 10.0 Å apart. There, at one mean-value k-point, away from Γ, VASP relaxed eight defect structures with PBEsol, and then, with r²SCAN, the best at each charge that the defect held. A relaxation stops, often at its first step in the second functional, once it is predicted to gain under 4 meV more in the first or 8 meV in the second, and that gain is counted. One that runs out of steps may have up to 50 meV left. The size correction (after Kumagai and Oba) uses a static permittivity of 22 to 29 by axis.", "Only the nearest neighbours are listed, so longer bonds may be left out.", "In such a compound of Bi, HSE06's gap may be too wide as well as too narrow, and the levels' depths err with it.", "The remaining notes are on the crystal's structure and ground state.", "With spin–orbit coupling a gap in r²SCAN is usually too narrow, so it needn't be nearer the real one than the gap without."], "caution": "Some of these results are doubtful; see the notes after them.", "values": {"host_band_gap_eV": 3.58, "stable_charges": null, "transition_levels": [{"charges": "0/-1", "above_valence_band_eV": null, "below_conduction_band_eV": null}, {"charges": "-1/-2", "above_valence_band_eV": null, "below_conduction_band_eV": null}]}, "structure": {"cell": {"a": 5.163, "c": 5.01}, "sites": [["Bi", "1a", 0, 0, 0], ["Ga", "1d", "1/3", "2/3", 0.5], ["Te", "1f", "2/3", "1/3", 0.5], ["O", "6l", 0.3741, 0.0073, 0.2854]], "relaxed_in": "r²SCAN", "starting_structure": "a calculated one from the Open Quantum Materials Database"}, "ground_state": {"method": "r²SCAN", "program": "our DFT code", "energy_above_hull_meV_per_atom": 0, "magnetic_order": "none"}, "notes_on_the_results": {"notes": ["VASP then ran HSE06 on three of the defect's structures and on the perfect cell, with the atoms held. Those are the states that were stable in r²SCAN or might become so, and the hybrid hasn't tested any other charge. The valence-band top is the perfect cell's highest level, moved by r²SCAN's step from its k-point to the true top, and the gap of 3.6 eV is HSE06's by our DFT code. These values leave out spin–orbit coupling, which narrows the ground state's gap by 0.53 eV.", "The study in r²SCAN has these doubts. A separate search, for the crystal's doping limits, found this defect lower, with a formation energy at the valence-band top of 8.14 eV at a charge of −2 and 11.43 eV at −3. So which charges are stable isn't settled, nor is any level or energy that this undercuts. The hybrid ran only on its structures, so a level beside a charge of −1, −2 and −3 isn't settled here either.", "As the Fermi level rises through the gap, the defect's charge seems to go from 0 to −1, then −2. (0/−1) isn't settled, and came out 2.72 eV above the valence-band top and 0.86 eV below the conduction-band bottom. (−1/−2) isn't settled, and came out 2.99 eV above the valence-band top and 0.59 eV below the conduction-band bottom. No positive state was found to be stable in the gap.", "Counting from the valence-band top, the study from r²SCAN's energies, in the same gap, has (0/−1) at 2.74 eV; (−1/−2) at 3.04 eV. Not all of that study's levels are settled.", "At a charge of −2, it has 6 O at 2.43 to 2.46 Å, where Bi had 6 O at 2.39 Å. At a charge of −1, with one unpaired electron and 51% of the atoms' spin on one Ga, it has 6 O at 2.32 to 2.36 Å, where Bi had 6 O at 2.39 Å. At a charge of 0, it has 6 O at 2.18 to 2.23 Å, where Bi had 6 O at 2.39 Å.", "No run was made at a positive charge, since the search stops where PBEsol shows no level of the defect's own for more holes, so such a state isn't ruled out.", "The remaining notes are on the crystal's structure and ground state.", "Without spin–orbit coupling, a wide gap in r²SCAN of an oxide of Bi is typically within about 10% of the measured edge of absorption."]}, "run_times": {"this_property": ["Our DFT code, r²SCAN single point (9 atoms, 96 k-points): 7 s on 4 vCPUs (AMD EPYC).", "Our DFT code, HSE06 single point with band energies (9 atoms, 96 k-points, bands at 3 k-points): 39 s on 16 vCPUs (AMD EPYC).", "Our DFT code, r²SCAN single point with band energies (9 atoms, 6×6×6 k-mesh, bands at 4 k-points): 10 s on 4 vCPUs (AMD EPYC).", "Our DFT code, r²SCAN DFPT Γ-point phonons, permittivity and Born charges with their ground state (9 atoms, 96 k-points, further k-points of its own for the field's response): 17 s on 16 vCPUs (AMD EPYC).", "pydefect, finite-size charge corrections, 9 runs: 2 to 3 s each on 4 vCPUs (AMD EPYC), summing to 25 s.", "Its runs, timed or not, include those on the perfect crystal, and the semilocal search for the defect's structures."]}}